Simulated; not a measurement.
{"formula": "Ni3Mn2V(PO4)6", "space_group": "P1", "property": "relaxed structure and formation energy", "method": {"name": "r²SCAN+U (U = 2.4 eV on Ni, 1.7 eV on Mn and 1 eV on V)", "program": "dft", "known_error": "On oxides and halides with a U in our tests, it missed measured formation enthalpies by 0.03 eV per atom and volumes by 1% on average. Its competing phases and elements may have used any of our builds. Put on one zero, their energies agreed within 0.13 meV per atom in nine of ten, but about one magnetic run in fifty ended in another state."}, "notes": ["The hull is built from a list of measured and predicted phases of these elements, in the same method. Most of those were relaxed by a learned potential and then loosely by DFT, which in a few left the potential's cell as it was.", "The energies of the metals with a U, and of O₂, F₂ and Cl₂, each have a shift that is fitted to measured formation enthalpies.", "A label such as Ni1 counts that element's sites, in the structure's order.", "The formation energy is relative to Ni's fitted energy, Mn's fitted energy, V's fitted energy, black P (measured enthalpies usually start from red P or else from white P, which lies higher) and O₂'s fitted energy.", "In our tests on oxides, the gap in r²SCAN with a U missed measured ones by 0.5 eV on average, and was about as often too wide as too narrow.", "r²SCAN+U can choose the wrong magnetic order, or give one to a crystal that really has none.", "With a U, an order of the d orbitals can distort a crystal far more than it really does."], "caution": "Some of these results are doubtful; see the notes after them.", "values": {"formation_energy_eV_per_atom": -2.091, "energy_above_hull_meV_per_atom": 118, "band_gap_eV": 0.15, "gap_is_direct": false, "least_direct_gap_eV": 0.26, "density_g_per_cm3": 3.56, "volume_Å3_per_atom": 11.75, "magnetic_order": "ferromagnetic", "kind_of_order_is_decided_in_this_method": false, "net_moment_μB_per_formula_unit": 13.0, "dimensions_of_bonding": 3, "is_polar": true, "nearest_neighbours_Å": {"P–O": 1.48, "V–O": 1.76, "Ni–O": 1.89, "Mn–O": 1.97}, "neighbours": {"Ni1": "6 O at 1.95 to 2.24 Å [NiO₆ octahedron, uneven bonds, angles 72 to 105°]", "Ni2": "6 O at 1.94 to 2.15 Å [NiO₆ octahedron, uneven bonds, angles 74 to 106°]", "Ni3": "6 O at 1.89 to 2.13 Å [NiO₆ octahedron, uneven bonds, angles 74 to 104°]", "Mn1": "6 O (4 at 2.02, 1 at 2.22 and 1 at 2.36 Å)", "Mn2": "6 O at 1.97 to 2.30 Å [MnO₆ octahedron, uneven bonds, angles 73 to 107°]", "V": "6 O at 1.76 to 2.11 Å [VO₆ octahedron, uneven bonds, angles 72 to 101°]", "P1, P2, P3, P4, P5 and P6": "4 O at 1.48 to 1.61 Å", "O1, O4, O5, O9, O12, O16, O20, O21 and O24": "1 P at 1.48 to 1.50 Å and 1 Ni at 1.89 to 2.00 Å (P–O–Ni 145 to 153°)", "O2, O3, O7, O11, O18 and O22": "1 P at 1.52 to 1.55 Å, 1 Mn at 1.99 to 2.22 Å and 1 Ni at 2.01 to 2.24 Å", "O6 and O14": "1 P at 1.61 Å, 1 Mn at 2.02 Å and 1 V at 2.03 to 2.11 Å", "O8, O13 and O17": "1 P at 1.59 to 1.60 Å and 1 V at 1.76 to 1.78 Å (P–O–V 153 to 157°)", "O10": "1 P at 1.59 Å, 1 V at 1.87 Å (P–O–V 132°) and 1 Mn at 2.36 Å", "O15 and O19": "1 P at 1.57 to 1.58 Å, 1 Mn at 1.97 to 1.98 Å and 1 Ni at 2.03 to 2.13 Å", "O23": "1 P at 1.56 Å, 1 Ni at 1.91 Å (P–O–Ni 129°) and 1 Mn at 2.30 Å"}, "shortest_distances_of_other_pairs_Å": {"Ni–Mn": 2.86, "Mn–V": 3.0}, "lowest_mixture_of_other_formulas": [{"formula": "Ni2P2O7", "space_group": "P2_1/c", "share_of_atoms": 0.458, "formation_energy_eV_per_atom": -2.1, "structure_is_from": "the Materials Project"}, {"formula": "MnPO4", "space_group": "P2_1/c", "share_of_atoms": 0.333, "formation_energy_eV_per_atom": -2.34, "structure_is_by_analogy": true}, {"formula": "VO(PO4)", "space_group": "P4/n", "share_of_atoms": 0.194, "formation_energy_eV_per_atom": -2.397, "structure_is_from": "the Materials Project"}, {"formula": "O2", "share_of_atoms": 0.014}], "energy_above_that_mixture_meV_per_atom": 118}, "structure": {"cell": {"a": 8.204, "b": 8.206, "c": 8.529, "alpha": 118.18, "beta": 92.62, "gamma": 117.43}, "sites": [["Ni", "1a", 0, 0, 0], ["Ni", "1a", 0.2225, 0.5784, 0.7977], ["Ni", "1a", 0.7249, 0.579, 0.3001], ["Mn", "1a", 0.3634, 0.2896, 0.6538], ["Mn", "1a", 0.8544, 0.2849, 0.1429], ["V", "1a", 0.5059, 0.9874, 0.4902], ["P", "1a", 0.1157, 0.8089, 0.6123], ["P", "1a", 0.3126, 0.4932, 0.1102], ["P", "1a", 0.415, 0.0761, 0.1837], ["P", "1a", 0.6139, 0.7717, 0.6882], ["P", "1a", 0.816, 0.4903, 0.8946], ["P", "1a", 0.9115, 0.0789, 0.3962], ["O", "1a", 0.066, 0.9457, 0.7652], ["O", "1a", 0.1094, 0.3428, 0.1071], ["O", "1a", 0.1111, 0.2518, 0.5564], ["O", "1a", 0.189, 0.6885, 0.6493], ["O", "1a", 0.2515, 0.1042, 0.1556], ["O", "1a", 0.2751, 0.9796, 0.5727], ["O", "1a", 0.305, 0.456, 0.9173], ["O", "1a", 0.3687, 0.7359, 0.2673], ["O", "1a", 0.3902, 0.8638, 0.0373], ["O", "1a", 0.4477, 0.12, 0.3886], ["O", "1a", 0.4552, 0.591, 0.7084], ["O", "1a", 0.4664, 0.4695, 0.1769], ["O", "1a", 0.5265, 0.8694, 0.6137], ["O", "1a", 0.6065, 0.3013, 0.732], ["O", "1a", 0.6207, 0.2605, 0.2102], ["O", "1a", 0.6903, 0.6647, 0.5456], ["O", "1a", 0.7436, 0.0898, 0.4767], ["O", "1a", 0.7591, 0.9738, 0.8827], ["O", "1a", 0.8026, 0.4468, 0.0565], ["O", "1a", 0.8372, 0.7033, 0.9533], ["O", "1a", 0.8687, 0.8535, 0.3179], ["O", "1a", 0.9043, 0.1333, 0.2474], ["O", "1a", 0.9582, 0.62, 0.4132], ["O", "1a", 0.9654, 0.4524, 0.821]], "relaxed_in": "r²SCAN+U (U = 2.4 eV on Ni, 1.7 eV on Mn and 1 eV on V)", "before_relaxation": {"source": "a calculated one from the Materials Project", "space_group": "R3", "cell": {"a": 8.645, "c": 20.856}, "sites": [["Ni", "3a", 0, 0, 0], ["Ni", "3a", 0, 0, 0.2138], ["Ni", "3a", 0, 0, 0.499], ["Mn", "3a", 0, 0, 0.3571], ["Mn", "3a", 0, 0, 0.8586], ["V", "3a", 0, 0, 0.7114], ["P", "9b", 0.0001, 0.7062, 0.1054], ["P", "9b", 0.0401, 0.3723, 0.2724], ["O", "9b", 0.0002, 0.7989, 0.0439], ["O", "9b", 0.01, 0.1859, 0.666], ["O", "9b", 0.0112, 0.8359, 0.7754], ["O", "9b", 0.0274, 0.1906, 0.2853], ["O", "9b", 0.1328, 0.6735, 0.834], ["O", "9b", 0.1379, 0.4628, 0.2116], ["O", "9b", 0.1653, 0.6793, 0.0984], ["O", "9b", 0.1667, 0.4797, 0.6004]]}}, "notes_on_the_results": {"notes": ["A learned potential took the relaxation's first steps, and DFT finished it.", "Another order lies too close to the ground state for the kind of order to be decided.", "Through its 6 O, each Ni shares a face with 1 Mn, and corners with 6 P. Through its 6 O, Mn1 shares faces with 1 Ni and 1 V, and corners with 6 P. Through its 6 O, Mn2 shares faces with 2 Ni, and corners with 6 P. Through its 6 O, V shares a face with 1 Mn, and corners with 6 P. Through its 4 O, each P shares corners with 3 Ni, 2 Mn and 1 V.", "No other structure of this formula was found to lie lower.", "Occupations of the d shells' natural orbitals, out of 1 for each spin, with U = 1.7 eV on Mn and 2.4 eV on Ni and 1 eV on V: Ni2, majority 1.00 × 2, 0.99, 0.98, 0.94 and minority 1.00 × 2, 0.99, 0.14, 0.13; Ni1, majority 1.00 × 3, 0.99, 0.98 and minority 1.00 × 2, 0.99, 0.13, 0.10; Ni3, majority 1.00 × 2, 0.99 × 2, 0.82 and minority 1.00 × 2, 0.99, 0.19, 0.15; Mn2, majority 1.00, 0.99 × 2, 0.97, 0.51 and minority 0.19, 0.11, 0.07, 0.05 × 2. Other sites are left out.", "The electrons with a U may settle in several states, and this is the lowest that a search found in this cell. The orbitals with a U have less symmetry than the starting structure, and the atoms were free to follow.", "The band gap is indirect, from Γ to the zone-boundary point k = (0.5, −0.5, 0.5). Both edges of the gap belong to the majority spin. The least direct gap within one spin lies at a point near k = (0.37, −0.49, 0.57). Here k is in the reciprocal axes of the conventional cell.", "r²SCAN+U can leave a compound of trivalent Mn without a gap, and in another magnetic order, where the real one is an insulating antiferromagnet.", "The search for its ground state included starts in which octahedra of Mn had been given a Jahn–Teller distortion, and the lowest state came from those. Other distortions weren't searched for, so the crystal may be unstable against one.", "Its competing phases had fewer starts in their searches, so one with Mn may have a lower state too, which would raise the energy above the hull."]}, "run_times": {"relaxation_and_ground_state": ["The learned potential PET-OMat, first guess at the structure, which DFT may not use (36 atoms): 10 s on 4 vCPUs (AMD EPYC).", "r²SCAN+U single point, 21 runs (spin-polarised): from 12 s (36 atoms, 50 k-points, light settings) to 84 s (36 atoms, 6×6×6 k-mesh) on 16 vCPUs (AMD EPYC), summing to 10 min.", "r²SCAN+U single point, 6 runs (36 atoms, 16 k-points, spin-polarised, light settings): 22 to 55 s each on 4 vCPUs (AMD EPYC), summing to 4.4 min.", "r²SCAN+U search for the lowest filling of the orbitals, 3 runs (36 atoms, spin-polarised, light settings): from 50 s (9 k-points) to 8.0 min (8 k-points) on 4 vCPUs, summing to 15 min.", "r²SCAN+U search for the lowest filling of the orbitals (36 atoms, 8 k-points, spin-polarised, light settings): 29 s on 16 vCPUs (Intel Xeon).", "r²SCAN+U relaxation, 3 runs (spin-polarised): from 91 s (36 atoms, 98 k-points, 9 steps) to 3.4 min (72 atoms, 49 k-points, 11 steps) on 16 vCPUs (AMD EPYC), summing to 6.5 min.", "r²SCAN+U single point, 16 runs (spin-polarised, light settings): from 25 s to 2.9 min (both of those: 36 atoms, 50 k-points) on 16 vCPUs, summing to 25 min.", "r²SCAN+U single point, 82 runs (spin-polarised): from 22 s (36 atoms, 3×3×3 k-mesh, light settings) to 15 min (36 atoms, 160 k-points) on 16 vCPUs (Intel Xeon), summing to 2.9 h.", "r²SCAN+U single point (36 atoms, 3×3×3 k-mesh, spin-polarised): 3.3 min on 4 vCPUs (Intel Xeon).", "r²SCAN+U single point (144 atoms, 40 k-points, spin-polarised): 12 min on 32 vCPUs (Intel Xeon).", "r²SCAN+U relaxation, 12 runs (spin-polarised): from 1.8 min (36 atoms, 48 k-points, 7 steps) to 22 min (36 atoms, 5×5×5 k-mesh, 17 steps) on 16 vCPUs (Intel Xeon), summing to 77 min.", "r²SCAN+U relaxation (36 atoms, 98 k-points, spin-polarised, 32 steps): 2.4 h on 16 vCPUs (Intel Xeon).", "r²SCAN+U single point with band energies, 2 runs (36 atoms, 120 k-points, spin-polarised): 3.3 min (bands at 44 k-points) and 8.7 min (bands at 231 k-points) on 16 vCPUs (Intel Xeon).", "Together these used 126 vCPU-hours."]}}